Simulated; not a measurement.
{"formula": "Nb4AuIn", "space_group": "Cmmm", "property": "Mössbauer parameters", "of": {"nucleus": "197Au"}, "method": {"name": "r²SCAN", "program": "dft", "known_error": "Those of linear gold(I) were 11 to 38% too small, and those of square-planar gold(III) up to 1.9 mm/s off, most of all where the measured one is near zero."}, "notes": ["Spin–orbit coupling is left out, which can move the gradients at and beside Au and In. In our tests it moved some heavy elements' by next to nothing, and Bi's in Bi₂Se₃ by over half.", "Where the asymmetry is near 1, the signs and Vzz's axis say little.", "The line was fitted to shifts from −1.47 to +2.45 mm/s, so one outside that range may be further off."], "structure": {"cell": {"a": 3.527, "b": 14.024, "c": 4.454}, "sites": [["Nb", "4i", 0, 0.3316, 0], ["Nb", "4j", 0, 0.1701, 0.5], ["Au", "2a", 0, 0, 0], ["In", "2c", 0.5, 0, 0.5]], "relaxed_in": "r²SCAN", "starting_structure": "a calculated one from the Alexandria database"}, "values": {"sites": {"Au": {"isomer_shift_mm_per_s": null, "quadrupole_splitting_mm_per_s": 2.95, "Vzz_1e21_V_per_m2": 25.1, "asymmetry": 0.82, "Vzz_axis": "along a"}}}, "ground_state": {"method": "r²SCAN", "program": "dft", "energy_above_hull_meV_per_atom": 0, "magnetic_order": "none"}, "notes_on_the_results": {"notes": ["The parameters are for atoms at rest. Velocities are for the γ ray of 77.3 keV. The splitting has the sign of eQVzz, for the ground level's tabulated quadrupole moment Q of +547 mb (Stone, IAEA, INDC(NDS)-0833, 2021).", "At Au the isomer shift comes out as +3.69 mm/s.", "By Löwdin's projections in the DFT code, Au's d orbitals hold 9.54 electrons, and dxy + dx²−y² − (dxz + dyz)/2 − dz² is −0.04, with z along the axis of Vzz. These counts move charge from anions to cations, so they compare only between sites with like neighbours, and to about 0.03 electron. A positive imbalance makes Vzz more positive, but uneven p orbitals, which aren't counted, often outweigh it.", "The isomer shift is against a source in Pt, from the density at the nucleus by a straight line that is fitted to the measured shifts of 12 sites. It misses those by nearly a fifth of their range, so the shift isn't given as a value."]}, "run_times": {"this_property": ["r²SCAN single point with electric field gradients (6 atoms, 3,456 k-points): 51 s on 4 vCPUs (Intel Xeon).", "r²SCAN single point with electric field gradients on a coarser k-mesh as a check (6 atoms, 1,728 k-points): 42 s on 4 vCPUs (Intel Xeon).", "r²SCAN single point (6 atoms, 900 k-points): 25 s on 4 vCPUs (AMD EPYC).", "Together these used 7.9 vCPU-minutes."]}}